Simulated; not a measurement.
{"property": "capture of carriers at a defect's level", "host": "diamond", "formula": "C", "space_group": "Fd-3m", "defect": "O on a site of C", "symbol": "O_C", "level": "(0/-1)", "series": ["Capture at the levels of O_C in diamond", "Capture at the (0/-1) level of O_C in diamond, alone and with a neighbouring defect", "Capture at the (0/-1) level of defects on a site of C in diamond", "Capture at the (0/-1) level of O on a group-IV site, in several hosts"], "method": "Every value is calculated by DFT, and not measured, in our plane-wave PAW DFT code. Each is under its method's name: the screened hybrid HSE06; DD-r²SCAN, which is r²SCAN with a share of 1/ε∞ = 0.173 of unscreened exact exchange; the middle-range hybrid HISS; or plain r²SCAN, whose gap is too narrow. The cell has 216 sites, on r²SCAN's lattice, with a shifted 2×2×2 k-mesh and smooth cutoffs centred on 510 eV (HSE06 and HISS) and 540 eV (DD-r²SCAN and r²SCAN). Each charge's start came from a search of many sites, shapes and spins in r²SCAN and HSE06, on an earlier build. HSE06 relaxed those starts. To find two states that a downhill path joins, one charge's structure is then given the other charge and relaxed. Each method relaxed both states at those spins, and followed each along the line through the minima, with closed shells kept unpolarised. Lower electronic states were searched for at both minima's structures, and not at the other points. The points take a looser SCF tolerance than the default, which moved a test's energy by under 0.2 meV. Where the carrier leaves its orbital on the defect, the difference of the two curves is extended as a straight line. Levels have Kumagai and Oba's correction (Phys. Rev. B 89, 195205), and count from that method's own band edges. Cross-sections follow Alkauskas, Yan and Van de Walle (Phys. Rev. B 90, 075202), on each method's anharmonic curves. All take HSE06's electron–phonon coupling with the bands within 26 meV of the edge, uncorrected for the cell's charge, and a point charge's Sommerfeld factor at HSE06's harmonic mean mass. That analysis is by our own code. There is no spin–orbit coupling, dispersion term, vibrational entropy or narrowing of the gap by vibrations.", "lab_check": {"result": "This kind missed most of the marks that were set before it was compared with measurements. Only its levels passed. The figures are HSE06's, mostly for Si, Ge and GaN, and no gate oxide or silicon nitride was checked.", "levels": "Passed in HSE06 and DD-r²SCAN, and missed in the other two. 55 of 57 were found, and missed by 0.13 eV on average (10% of the gap), and by up to 0.67. DD-r²SCAN's missed by 0.13, HISS's by 0.18 and r²SCAN's by 0.28. Differences within a host missed by 0.14 eV, which is 90% of their mean size, though those over 0.2 eV had the right sign in 93% of pairs. The only three in oxides (Ga₂O₃ and ZnO) were all about 0.4 eV too shallow (34 to 71% of their depth). HSE06's gaps of GaN and AlN are 8% too narrow, and the other hybrids' 5 to 16% too wide. Oxides' gaps may be further off.", "relaxation_energies": "Missed. 20 were too large by 0.17 eV on average (53% of the measured mean), as an offset and not a factor, and the other hybrids' were larger still. In GaN about 0.07 eV of that comes from how the measured ones are defined. Changes within a host were good to 28%, and those over 0.1 eV had the right sign in 96% of pairs. Ten phonon energies were 37% too low, largely as they leave out the ions beyond the cell.", "light": "Missed. All 16 energies were too low, by 0.45 eV on average (17%; DD-r²SCAN's missed by 12% and HISS's by 11%) and by up to 1.3 in ZnO, though changes over 0.2 eV within a host all had the right sign. Ten widths in GaN were within 11% on average, but their order was unreliable.", "cross_sections": "Missed badly. 30 of 44 got a value. The 16 that release under three times their relaxation energy were off by a median factor of 10, and by up to 10⁵. The other 14 were off by a median factor of about 6,000, and by up to 10¹⁰ or more, nearly all too low, as were all 7 at attractive centres.", "barriers": "Missed. The cross-sections' own had a value for only 11, which missed by 0.02 eV on average, or as much as their size. Of the 16 classical barriers on the curves, 8 were under 0.1 eV, and the rest were 0.12 to 2.3 eV. So a high barrier or a small cross-section here doesn't show that the real capture is slow."}, "known_error": "A random sample, of 69 levels of 25 defects, was repeated in HSE06 in a cell about twice as large, at one k-point. In gaps over 2 eV the levels moved by 0.3% of the gap on average, the relaxation energies by 1.5% of their mean and the barriers by 5% of theirs. In narrower gaps those were 1.3%, 7% and 27%, the last mostly in a few cases. Cross-sections typically moved under twofold, but at worst by over 10⁵ (in Ge). By the later, fuller set of those repeats, about one in nine distances between the minima, and one in seven Huang–Rhys factors, moved by 10% or more. Searching 26 crossings in all coordinates changed their barriers by about 20% of their mean, and lowered 5 by over 0.1 eV. In a small cell, VASP's HSE06 repeated 172 sums of the two relaxation energies to 0.3% of their mean in the wider gaps, and to 0.5% in the narrower. In one more it ended in another electronic state, and was 55% higher. A barrier that rests on an extended curve is rough. Searching 61 defects again, with three times the random moves, found a lower state at 7 of their 183 stable charges (4%).", "definitions": "Q is the mass-weighted distance along the straight line from the higher charge's minimum (x = 0) to the lower's (x = 1). A charge's relaxation energy is its energy at the other's structure above its own minimum. Its phonon energy is from the cell's curvature along Q about that minimum, and its Huang–Rhys factor counts the phonons in its relaxation. A barrier on the curves is the least classical energy at which the two states meet, with the carrier at its band's edge. Tunnelling or a crossing off the line can make a real activation energy far lower, and a repulsive centre's field adds to it. Marcus's is (released − λ)²/4λ, for the mean relaxation energy λ, where the two are within twofold. A capture is inverted if it releases more than the final charge's relaxation energy. Light's energies are vertical ones, between the level and that band's edge. They're given where they lie in the gap and both charges keep the carrier on the defect, and don't show that it glows. A width is at half height, for a Gaussian. It takes one vibration along the line for all those in the cell, and so is narrower than they would give wherever soft and stiff ones both take part. A cross-section is for direct capture by many phonons alone, into one final structure, and is the coefficient over √(3kT/m), with the density-of-states mass. It leaves out capture through excited or hydrogen-like states, other vibrations, Auger capture and light, so a real one can be far larger. The carrier is taken to be in its band, though many oxides trap holes by themselves. A host's atom between the sites, with an empty site beside it, has sometimes just swung aside by about 1 Å, with its bonds whole. A small v is a vacancy.", "notes_with_values_in_HSE06_unless_they_name_another_method": ["Some of these results are doubtful; see the notes after them."], "band_gap_eV": {"HSE06": 5.3, "DD-r²SCAN": 5.59, "HISS": 6.02, "r²SCAN": 4.36}, "level_above_valence_band_eV": {"HSE06": 4.12, "DD-r²SCAN": 4.36, "HISS": 4.69, "r²SCAN": 3.56}, "distance_between_the_minima_u½Å": {"HSE06": 0.55, "DD-r²SCAN": 0.64, "HISS": 0.72, "r²SCAN": 0.41}, "longest_move_of_an_atom_Å": {"HSE06": 0.12, "DD-r²SCAN": 0.14, "HISS": 0.16, "r²SCAN": 0.08}, "states": [{"charge": 0, "net_spin_μB": 0, "structure_in_HSE06": "One O lies 0.34 Å from a 4-fold site of C, with 2 C at 1.41 Å.", "relaxation_energy_eV": {"HSE06": 0.17, "DD-r²SCAN": 0.23, "HISS": 0.28}, "phonon_energy_meV": {"HSE06": 70, "DD-r²SCAN": 70, "HISS": 69, "r²SCAN": 74}, "Huang_Rhys_factor": {"HSE06": 2.5, "DD-r²SCAN": 3.3, "HISS": 4.1, "r²SCAN": 1.5}}, {"charge": -1, "net_spin_μB": 1, "structure_in_HSE06": "One O lies 0.43 Å from a 4-fold site of C, with 2 C at 1.38 Å.", "relaxation_energy_eV": {"HISS": 0.24, "r²SCAN": 0.09}, "phonon_energy_meV": {"HSE06": 61, "DD-r²SCAN": 62, "HISS": 63, "r²SCAN": 67}, "Huang_Rhys_factor": {"HSE06": 1.8, "DD-r²SCAN": 2.6, "HISS": 3.8, "r²SCAN": 1.3}}], "electron_capture": {"reaction": "O_C(0) + e⁻ → O_C(-1)", "centre": "neutral", "energy_released_eV": {"HSE06": 1.18, "DD-r²SCAN": 1.22, "HISS": 1.33, "r²SCAN": 0.8}, "barrier_rests_on_an_extended_curve_in": "HSE06, DD-r²SCAN, HISS and r²SCAN", "barrier_on_the_curves_eV": {"HSE06": "over 2.4", "DD-r²SCAN": "over 1.8", "HISS": "over 1.7", "r²SCAN": "over 1.6"}, "Marcus's_barrier_eV": {"HSE06": 1.87, "DD-r²SCAN": 1.37, "HISS": 1.09, "r²SCAN": 1.23}, "emitted_light_eV": {"HSE06": 1.06, "DD-r²SCAN": 1.06, "HISS": 1.09, "r²SCAN": 0.71}, "its_width_at_0_K_eV": {"HISS": 0.26, "r²SCAN": 0.16}, "absorbed_light_that_frees_the_carrier_eV": {"HSE06": 1.35, "DD-r²SCAN": 1.45, "HISS": 1.61, "r²SCAN": 0.91}, "no_cross_section": "The curves give none."}, "hole_capture": {"reaction": "O_C(-1) + h⁺ → O_C(0)", "centre": "attractive", "energy_released_eV": {"HSE06": 4.12, "DD-r²SCAN": 4.36, "HISS": 4.69, "r²SCAN": 3.56}, "barrier_on_the_curves_eV": {"HSE06": "over 2.5", "DD-r²SCAN": "over 2.5", "HISS": "over 2.5", "r²SCAN": "over 2.5"}, "Marcus's_barrier_eV": {"HSE06": "over 2.5", "DD-r²SCAN": "over 2.5", "HISS": "over 2.5", "r²SCAN": "over 2.5"}, "emitted_light_eV": {"HSE06": 3.95, "DD-r²SCAN": 4.14, "HISS": 4.41, "r²SCAN": 3.45}, "its_width_at_0_K_eV": {"HSE06": 0.27, "DD-r²SCAN": 0.3, "HISS": 0.33, "r²SCAN": 0.23}, "absorbed_light_that_frees_the_carrier_eV": {"HSE06": 4.23, "DD-r²SCAN": 4.52, "HISS": 4.93, "r²SCAN": 3.65}, "doubts_on_the_cross_section": "In HSE06 the capture releases over three times its relaxation energy, where one vibration gives far too little, and other routes usually take over. The coupling was taken at a minimum beyond the stretch over which the curves follow one orbital, so it may be another orbital's. An attractive centre often captures much faster through its hydrogen-like states.", "direct_multiphonon_cross_section_at_300_K_cm²": {"HSE06": "under 1e-24", "DD-r²SCAN": "under 1e-24", "HISS": "under 1e-24", "r²SCAN": "under 1e-24"}, "in_HSE06": {"coupling_eV_per_u½Å": 0.083, "coupling_taken_at": "O_C(0)", "Sommerfeld_factor_at_300_K": 16.0}}, "agreement_between_methods": {"the_level_lies": {"in the gap's upper half": "HSE06, DD-r²SCAN, HISS and r²SCAN"}, "the_electron's_capture_is": {"inverted": "HSE06, DD-r²SCAN, HISS and r²SCAN"}, "the_hole's_capture_is": {"inverted": "HSE06, DD-r²SCAN, HISS and r²SCAN"}, "range_of_λ_among_the_hybrids_as_percent_of_its_mean": 59}, "atoms_in_HSE06": {"orbital_that_takes_the_carrier": "By Löwdin's projections at x = 0.5 and one k-point, which can make like atoms differ, it has 66% on C3 (mostly p) and 7% on O1 (mostly p), and 3% on the half of the atoms that is furthest from the defect.", "bonds_and_near_distances_that_change_most_Å_from_0_to_-1": ["C1–O1 1.412 → 1.382", "C2–O1 1.412 → 1.382", "C7–C3 1.474 → 1.456", "C8–C3 1.474 → 1.456", "C5–C2 1.572 → 1.582", "C4–C1 1.572 → 1.582"], "columns": "atom | place at x = 0, in Å from the defect's middle | move to x = 1, in Å | moments at x = 0 and 1, in μB", "nearest_atoms": ["O1 | 0.00 0.00 0.00 | -0.08 -0.06 -0.06 | 0.00 0.10", "C1 | -0.66 -0.88 0.88 | -0.02 0.00 -0.01 | 0.00 0.00", "C2 | -0.66 0.88 -0.88 | -0.02 -0.01 0.00 | 0.00 0.00", "C3 | 1.40 1.05 1.05 | 0.00 -0.01 -0.01 | -0.51 0.12", "C4 | 0.34 -1.75 1.74 | 0.00 0.01 -0.01 | 0.00 0.00", "C5 | 0.34 1.74 -1.75 | 0.00 -0.01 0.01 | 0.00 0.00", "C6 | 0.36 1.80 1.80 | 0.02 -0.01 -0.01 | -0.03 0.01", "C7 | 2.14 1.79 0.02 | 0.00 0.00 0.02 | -0.03 0.01", "C8 | 2.14 0.02 1.79 | 0.00 0.02 0.00 | -0.03 0.01"]}, "curves_in_HSE06": {"columns": "x | Q in u½Å | the cell's energy in eV above its own minimum, of O_C(0) | of O_C(-1). Brackets mark a point that the curve leaves out, as one charge's electrons are changing their state there or before it, and a dash one that wasn't obtained.", "points": ["-4.24 | -2.33 | 2.470 | (2.710)", "-2.87 | -1.58 | 1.340 | (1.581)", "-1.83 | -1.01 | 0.589 | (0.820)", "-0.89 | -0.49 | 0.141 | (0.351)", "0.00 | 0.00 | 0.000 | (0.112)", "0.25 | 0.14 | 0.011 | 0.067", "0.50 | 0.28 | 0.044 | 0.031", "0.75 | 0.41 | 0.098 | 0.008", "1.00 | 0.55 | 0.174 | 0.000", "2.05 | 1.13 | 0.705 | 0.158", "3.03 | 1.66 | 1.492 | 0.606", "4.06 | 2.23 | 2.598 | 1.403", "5.14 | 2.83 | 4.065 | 2.613"]}, "host_crystal": {"primitive_cell_Å": ["0.0000 1.7799 -1.7799", "-1.7799 -1.7799 0.0000", "0.0000 1.7799 1.7799"], "supercell_matrix": [[-3, 0, 3], [-3, 0, -3], [-3, -6, -3]], "nearest_image_Å": 10.7, "means_over_directions_in_r²SCAN": {"optical_permittivity": 5.78, "static_permittivity": 5.78}, "masses_of_one_band_and_valley_in_HSE06": {"electron": {"density_of_states": 0.48, "harmonic_mean": 0.37}, "hole": {"density_of_states": 0.61, "harmonic_mean": 0.33}}}, "notes_on_the_results": {"notes_with_values_in_HSE06_unless_they_name_another_method": ["In the search for starts O_C(0) had another spin within 0.1 eV, so its spin is undecided.", "In r²SCAN the search's lowest O_C(0) had a net spin of 2 μB, but that method's values here are at HSE06's spin.", "O_C(0) has opposed moments, and may be a broken-symmetry stand-in for its true spin state.", "In HSE06, DD-r²SCAN, HISS and r²SCAN O_C(-1) changes its electronic state on the way to the conduction band, probably as its remaining hole hops to the carrier's atom. Its curve is extended from before that change."]}, "run_times": ["HSE06 relaxation and search for lower electronic states in our DFT code, 3 runs (216 atoms): 29 to 38 s each on one H100.", "HSE06 in our DFT code: both charges' relaxations, the points of both curves, and the searches for lower electronic states (216 atoms): 304 s on one H100.", "HSE06 relaxation of the perfect supercell, and band edges in the primitive cell, in our DFT code (216 atoms): 13 s on one H100.", "HSE06 electron–phonon couplings with the band edges in our DFT code (216 atoms): 218 s on one H100.", "DD-r²SCAN in our DFT code: both charges' relaxations, the points of both curves, and the searches for lower electronic states (216 atoms): 376 s on one H100.", "DD-r²SCAN relaxation of the perfect supercell, and band edges in the primitive cell, in our DFT code (216 atoms): 15 s on one H100.", "HISS in our DFT code: both charges' relaxations, the points of both curves, and the searches for lower electronic states (216 atoms): 363 s on one H100.", "HISS relaxation of the perfect supercell, and band edges in the primitive cell, in our DFT code (216 atoms): 24 s on one H100.", "r²SCAN in our DFT code: both charges' relaxations, the points of both curves, and the searches for lower electronic states (216 atoms): 1,719 s on 32 vCPUs (AMD EPYC 9755).", "r²SCAN relaxation of the perfect supercell, and band edges in the primitive cell, in our DFT code (216 atoms): 38 s on 32 vCPUs (Intel Xeon)."]}